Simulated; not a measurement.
{"material": "amorphous Ge₀.₅Ta₀.₅O₁.₃₇N₀.₅₉ on 4H-SiC", "family": "amorphous insulators on GaN and silicon carbide", "design": {"channel": "4H-SiC", "host": "Ta", "guest": "Ge", "share": 0.5, "nitrogen": 0.3}, "what": "one periodic stack of amorphous Ge₀.₅Ta₀.₅O₁.₃₇N₀.₅₉ and 4H-SiC(0001), with two interfaces", "formula": "Ta17C120Ge17H24N23O54Si120", "method": "Quenched from the melt with the learned potential PET-MAD, and partly relaxed in r²SCAN with the channel's inner planes held. The barriers use this stack's line-up, HSE06 edges for the channel, and dielectric-dependent PBE0 edges for the vibrating glass. The channel is two mirrored halves, whose backs are capped with hydrogen and face each other across a gap.", "check_against_measurements": {"summary": "Barriers for holes were compared with 18 photoemission values from three groups, mostly of simple oxides on GaN. A change of insulator within one group's values was 0.63 eV off, against 1.03 eV for predicting no change, but among the metal oxides alone it was hardly better than predicting no change. Barriers for electrons failed the same check (1.6 eV off, no better than no change), and oxynitrides, the interface's own dipole and the other properties are unchecked.", "properties": {"barrier for holes": {"bar": "missed, with an error in a change of 0.63 eV, where 0.5 was allowed and predicting no change gives 1.03", "least_change_taken_as_resolved": "0.65 eV"}}, "failed": {"barrier for electrons": "an error in a change of 1.63 eV, against a bar of 0.50 and 1.60 for predicting no change"}}, "known_limit": "Against 12 measured cases on GaN and SiC, ten of this method's conduction edges were within about 0.8 eV, as often high as low. MgO's was about 3 eV too low, and that of an oxide of Al and Ti 1.5 eV too high. So a change in the barrier for electrons between insulators was no better than predicting none.", "caveats": ["By our own rule, a cell is partly crystallised if its cations' strongest Bragg peak is over half a perfect crystal's. Glassy ones have 0.15 to 0.4 of it, and some lie between.", "The hybrid's gaps of these glasses can miss those of real films by about 2 eV either way. Silica's is 9.9 eV against a measured 8.9 (Afanas'ev and Stesmans, 2000), and MgO's barriers on GaN are 2.3 eV for holes and 0.1 for electrons, against a measured 1.2 and 2.8 (Supardan and colleagues, 2019)."], "quench_ps": 14.1, "partly_crystallised": false, "strongest_bragg_peak_of_the_cations": 0.264, "barriers_ev": {"electrons": -0.157, "holes": 1.574}, "r2scan_gap_at_one_k_point_ev": 1.215, "largest_force_left_ev_angstrom": 0.86, "structure_from_learned_potential": {"lattice_angstrom": [[9.228, 5.328, 0.0], [-9.228, 5.328, 0.0], [0.0, 0.0, 46.024]], "sites_fractional": [["Si", 0.9967, 0.5011, 0.5929], ["Si", 0.1653, 0.8348, 0.5937], ["Si", 0.0032, 0.0011, 0.5953], ["Si", 0.1635, 0.3378, 0.5965], ["Si", 0.3288, 0.6668, 0.5963], ["Si", 0.3355, 0.1682, 0.5968], ["Si", 0.504, 0.5065, 0.5961], ["Si", 0.6664, 0.8362, 0.5957], ["Si", 0.4998, 0.0014, 0.5959], ["Si", 0.6685, 0.3355, 0.5949], ["Si", 0.8336, 0.6711, 0.594], ["Si", 0.8328, 0.1697, 0.5968], ["C", 0.1653, 0.668, 0.5809], ["C", 0.3342, 0.0019, 0.5812], ["C", 0.1691, 0.1718, 0.5829], ["C", 0.3332, 0.502, 0.583], ["C", 0.4977, 0.8331, 0.5823], ["C", 0.5008, 0.3361, 0.5829], ["C", 0.6668, 0.6712, 0.581], ["C", 0.8348, 0.0032, 0.5828], ["C", 0.6665, 0.1674, 0.5817], ["C", 0.8312, 0.5024, 0.5807], ["C", 0.0006, 0.8353, 0.5805], ["C", 0.9976, 0.3333, 0.5812], ["Si", 0.1669, 0.6671, 0.5403], ["Si", 0.3338, 0.0006, 0.5407], ["Si", 0.1674, 0.1679, 0.5414], ["Si", 0.3333, 0.5004, 0.5414], ["Si", 0.4993, 0.833, 0.5412], ["Si", 0.4998, 0.3335, 0.5413], ["Si", 0.6664, 0.6676, 0.5406], ["Si", 0.8336, 0.0008, 0.5413], ["Si", 0.6666, 0.1665, 0.5409], ["Si", 0.8326, 0.5002, 0.5403], ["Si", 0.0001, 0.8337, 0.5402], ["Si", 0.9993, 0.3324, 0.5407], ["C", 0.1667, 0.5, 0.5272], ["C", 0.3333, 0.8333, 0.5272], ["C", 0.1667, 1.0, 0.5272], ["C", 0.3333, 0.3333, 0.5272], ["C", 0.5, 0.6667, 0.5272], ["C", 0.5, 0.1667, 0.5272], ["C", 0.6667, 0.5, 0.5272], ["C", 0.8333, 0.8333, 0.5272], ["C", 0.6667, 1.0, 0.5272], ["C", 0.8333, 0.3333, 0.5272], ["C", 0.0, 0.6667, 0.5272], ["C", 0.0, 0.1667, 0.5272], ["Si", 0.1667, 0.5, 0.486], ["Si", 0.3333, 0.8333, 0.486], ["Si", 0.1667, 1.0, 0.486], ["Si", 0.3333, 0.3333, 0.486], ["Si", 0.5, 0.6667, 0.486], ["Si", 0.5, 0.1667, 0.486], ["Si", 0.6667, 0.5, 0.486], ["Si", 0.8333, 0.8333, 0.486], ["Si", 0.6667, 1.0, 0.486], ["Si", 0.8333, 0.3333, 0.486], ["Si", 0.0, 0.6667, 0.486], ["Si", 0.0, 0.1667, 0.486], ["C", 0.1667, 0.6667, 0.4723], ["C", 0.3333, 0.0, 0.4723], ["C", 0.1667, 0.1667, 0.4723], ["C", 0.3333, 0.5, 0.4723], ["C", 0.5, 0.8333, 0.4723], ["C", 0.5, 0.3333, 0.4723], ["C", 0.6667, 0.6667, 0.4723], ["C", 0.8333, 0.0, 0.4723], ["C", 0.6667, 0.1667, 0.4723], ["C", 0.8333, 0.5, 0.4723], ["C", 0.0, 0.8333, 0.4723], ["C", 0.0, 0.3333, 0.4723], ["Si", 0.1667, 0.6667, 0.4313], ["Si", 0.3333, 0.0, 0.4313], ["Si", 0.1667, 0.1667, 0.4313], ["Si", 0.3333, 0.5, 0.4313], ["Si", 0.5, 0.8333, 0.4313], ["Si", 0.5, 0.3333, 0.4313], ["Si", 0.6667, 0.6667, 0.4313], ["Si", 0.8333, 0.0, 0.4313], ["Si", 0.6667, 0.1667, 0.4313], ["Si", 0.8333, 0.5, 0.4313], ["Si", 0.0, 0.8333, 0.4313], ["Si", 0.0, 0.3333, 0.4313], ["C", 1.0, 0.5, 0.4178], ["C", 0.1667, 0.8333, 0.4178], ["C", 0.0, 0.0, 0.4178], ["C", 0.1667, 0.3333, 0.4178], ["C", 0.3333, 0.6667, 0.4178], ["C", 0.3333, 0.1667, 0.4178], ["C", 0.5, 0.5, 0.4178], ["C", 0.6667, 0.8333, 0.4178], ["C", 0.5, 1.0, 0.4178], ["C", 0.6667, 0.3333, 0.4178], ["C", 0.8333, 0.6667, 0.4178], ["C", 0.8333, 0.1667, 0.4178], ["Si", 1.0, 0.5, 0.3766], ["Si", 0.1667, 0.8333, 0.3766], ["Si", 0.0, 0.0, 0.3766], ["Si", 0.1667, 0.3333, 0.3766], ["Si", 0.3333, 0.6667, 0.3766], ["Si", 0.3333, 0.1667, 0.3766], ["Si", 0.5, 0.5, 0.3766], ["Si", 0.6667, 0.8333, 0.3766], ["Si", 0.5, 1.0, 0.3766], ["Si", 0.6667, 0.3333, 0.3766], ["Si", 0.8333, 0.6667, 0.3766], ["Si", 0.8333, 0.1667, 0.3766], ["C", 0.1667, 0.6667, 0.3629], ["C", 0.3333, 0.0, 0.3629], ["C", 0.1667, 0.1667, 0.3629], ["C", 0.3333, 0.5, 0.3629], ["C", 0.5, 0.8333, 0.3629], ["C", 0.5, 0.3333, 0.3629], ["C", 0.6667, 0.6667, 0.3629], ["C", 0.8333, 0.0, 0.3629], ["C", 0.6667, 0.1667, 0.3629], ["C", 0.8333, 0.5, 0.3629], ["C", 0.0, 0.8333, 0.3629], ["C", 0.0, 0.3333, 0.3629], ["H", 0.1667, 0.6667, 0.3397], ["H", 0.3333, 0.0, 0.3397], ["H", 0.1667, 0.1667, 0.3397], ["H", 0.3333, 0.5, 0.3397], ["H", 0.5, 0.8333, 0.3397], ["H", 0.5, 0.3333, 0.3397], ["H", 0.6667, 0.6667, 0.3397], ["H", 0.8333, 0.0, 0.3397], ["H", 0.6667, 0.1667, 0.3397], ["H", 0.8333, 0.5, 0.3397], ["H", 0.0, 0.8333, 0.3397], ["H", 0.0, 0.3333, 0.3397], ["Si", 0.0011, 0.4999, 0.9971], ["Si", 0.1661, 0.8407, 0.9989], ["Si", 0.0008, 0.0051, 0.0012], ["Si", 0.1679, 0.334, 0.0007], ["Si", 0.3345, 0.6717, 0.9988], ["Si", 0.3311, 0.1689, 0.004], ["Si", 0.499, 0.503, 0.9997], ["Si", 0.6705, 0.8447, 0.9985], ["Si", 0.4937, 0.003, 0.9993], ["Si", 0.6634, 0.3379, 0.9966], ["Si", 0.8373, 0.6729, 0.9983], ["Si", 0.8297, 0.1716, 0.0007], ["C", 0.1667, 0.6711, 0.0118], ["C", 0.3304, 0.0011, 0.0152], ["C", 0.1655, 0.1697, 0.0157], ["C", 0.3331, 0.5048, 0.0135], ["C", 0.4999, 0.8375, 0.0127], ["C", 0.5004, 0.3382, 0.0142], ["C", 0.6675, 0.6718, 0.0117], ["C", 0.8338, 0.0056, 0.0147], ["C", 0.6618, 0.1705, 0.0129], ["C", 0.8338, 0.5026, 0.0116], ["C", 0.0003, 0.8369, 0.014], ["C", 0.001, 0.3358, 0.0135], ["Si", 0.1664, 0.6673, 0.0536], ["Si", 0.3327, 0.9995, 0.0552], ["Si", 0.1659, 0.167, 0.0556], ["Si", 0.3333, 0.5011, 0.0545], ["Si", 0.5002, 0.8342, 0.054], ["Si", 0.5012, 0.3347, 0.0547], ["Si", 0.6671, 0.6678, 0.0537], ["Si", 0.8332, 0.0008, 0.0548], ["Si", 0.6655, 0.1676, 0.054], ["Si", 0.8334, 0.5002, 0.0533], ["Si", 0.0001, 0.8335, 0.0546], ["Si", 0.0002, 0.3339, 0.0544], ["C", 0.1667, 0.5, 0.0683], ["C", 0.3333, 0.8333, 0.0683], ["C", 0.1667, 1.0, 0.0683], ["C", 0.3333, 0.3333, 0.0683], ["C", 0.5, 0.6667, 0.0683], ["C", 0.5, 0.1667, 0.0683], ["C", 0.6667, 0.5, 0.0683], ["C", 0.8333, 0.8333, 0.0683], ["C", 0.6667, 1.0, 0.0683], ["C", 0.8333, 0.3333, 0.0683], ["C", 0.0, 0.6667, 0.0683], ["C", 0.0, 0.1667, 0.0683], ["Si", 0.1667, 0.5, 0.1094], ["Si", 0.3333, 0.8333, 0.1094], ["Si", 0.1667, 1.0, 0.1094], ["Si", 0.3333, 0.3333, 0.1094], ["Si", 0.5, 0.6667, 0.1094], ["Si", 0.5, 0.1667, 0.1094], ["Si", 0.6667, 0.5, 0.1094], ["Si", 0.8333, 0.8333, 0.1094], ["Si", 0.6667, 1.0, 0.1094], ["Si", 0.8333, 0.3333, 0.1094], ["Si", 0.0, 0.6667, 0.1094], ["Si", 0.0, 0.1667, 0.1094], ["C", 0.1667, 0.6667, 0.1231], ["C", 0.3333, 0.0, 0.1231], ["C", 0.1667, 0.1667, 0.1231], ["C", 0.3333, 0.5, 0.1231], ["C", 0.5, 0.8333, 0.1231], ["C", 0.5, 0.3333, 0.1231], ["C", 0.6667, 0.6667, 0.1231], ["C", 0.8333, 0.0, 0.1231], ["C", 0.6667, 0.1667, 0.1231], ["C", 0.8333, 0.5, 0.1231], ["C", 0.0, 0.8333, 0.1231], ["C", 0.0, 0.3333, 0.1231], ["Si", 0.1667, 0.6667, 0.1641], ["Si", 0.3333, 0.0, 0.1641], ["Si", 0.1667, 0.1667, 0.1641], ["Si", 0.3333, 0.5, 0.1641], ["Si", 0.5, 0.8333, 0.1641], ["Si", 0.5, 0.3333, 0.1641], ["Si", 0.6667, 0.6667, 0.1641], ["Si", 0.8333, 0.0, 0.1641], ["Si", 0.6667, 0.1667, 0.1641], ["Si", 0.8333, 0.5, 0.1641], ["Si", 0.0, 0.8333, 0.1641], ["Si", 0.0, 0.3333, 0.1641], ["C", 1.0, 0.5, 0.1777], ["C", 0.1667, 0.8333, 0.1777], ["C", 0.0, 0.0, 0.1777], ["C", 0.1667, 0.3333, 0.1777], ["C", 0.3333, 0.6667, 0.1777], ["C", 0.3333, 0.1667, 0.1777], ["C", 0.5, 0.5, 0.1777], ["C", 0.6667, 0.8333, 0.1777], ["C", 0.5, 1.0, 0.1777], ["C", 0.6667, 0.3333, 0.1777], ["C", 0.8333, 0.6667, 0.1777], ["C", 0.8333, 0.1667, 0.1777], ["Si", 1.0, 0.5, 0.2188], ["Si", 0.1667, 0.8333, 0.2188], ["Si", 0.0, 0.0, 0.2188], ["Si", 0.1667, 0.3333, 0.2188], ["Si", 0.3333, 0.6667, 0.2188], ["Si", 0.3333, 0.1667, 0.2188], ["Si", 0.5, 0.5, 0.2188], ["Si", 0.6667, 0.8333, 0.2188], ["Si", 0.5, 1.0, 0.2188], ["Si", 0.6667, 0.3333, 0.2188], ["Si", 0.8333, 0.6667, 0.2188], ["Si", 0.8333, 0.1667, 0.2188], ["C", 0.1667, 0.6667, 0.2325], ["C", 0.3333, 0.0, 0.2325], ["C", 0.1667, 0.1667, 0.2325], ["C", 0.3333, 0.5, 0.2325], ["C", 0.5, 0.8333, 0.2325], ["C", 0.5, 0.3333, 0.2325], ["C", 0.6667, 0.6667, 0.2325], ["C", 0.8333, 0.0, 0.2325], ["C", 0.6667, 0.1667, 0.2325], ["C", 0.8333, 0.5, 0.2325], ["C", 0.0, 0.8333, 0.2325], ["C", 0.0, 0.3333, 0.2325], ["H", 0.1667, 0.6667, 0.2558], ["H", 0.3333, 0.0, 0.2558], ["H", 0.1667, 0.1667, 0.2558], ["H", 0.3333, 0.5, 0.2558], ["H", 0.5, 0.8333, 0.2558], ["H", 0.5, 0.3333, 0.2558], ["H", 0.6667, 0.6667, 0.2558], ["H", 0.8333, 0.0, 0.2558], ["H", 0.6667, 0.1667, 0.2558], ["H", 0.8333, 0.5, 0.2558], ["H", 0.0, 0.8333, 0.2558], ["H", 0.0, 0.3333, 0.2558], ["N", 0.4997, 0.9959, 0.6335], ["Ta", 0.3501, 0.6585, 0.9224], ["O", 0.6685, 0.8456, 0.6314], ["Ta", 0.6854, 0.0008, 0.6599], ["O", 0.9546, 0.9503, 0.735], ["Ge", 0.3374, 0.8375, 0.6511], ["O", 0.9754, 0.213, 0.9202], ["O", 0.7758, 0.0596, 0.6969], ["N", 0.9886, 0.7035, 0.9071], ["O", 0.373, 0.4941, 0.7877], ["O", 0.5395, 0.317, 0.8401], ["O", 0.0976, 0.0348, 0.6835], ["Ta", 0.7878, 0.5479, 0.7812], ["O", 0.4961, 0.8401, 0.6774], ["N", 0.3334, 0.1533, 0.6338], ["N", 0.7589, 0.7035, 0.7707], ["Ta", 0.3861, 0.6226, 0.8171], ["Ta", 0.6826, 0.6372, 0.659], ["N", 0.8515, 0.8931, 0.9146], ["N", 0.2239, 0.8441, 0.741], ["O", 0.3436, 0.6781, 0.9626], ["O", 0.4599, 0.5289, 0.8428], ["N", 0.002, 0.0123, 0.9642], ["O", 0.1481, 0.4456, 0.7449], ["O", 0.4447, 0.2748, 0.6834], ["O", 0.2192, 0.6929, 0.6831], ["O", 0.1416, 0.5554, 0.9016], ["O", 0.9051, 0.992, 0.7988], ["Ge", 0.0202, 0.5303, 0.835], ["O", 0.5368, 0.725, 0.9109], ["O", 0.5272, 0.5292, 0.6311], ["N", 0.9754, 0.5568, 0.7821], ["O", 0.4107, 0.665, 0.7359], ["O", 0.9967, 0.2928, 0.7915], ["Ge", 0.8475, 0.1183, 0.7915], ["O", 0.8281, 0.6772, 0.6289], ["N", 0.4794, 0.0266, 0.847], ["O", 0.1827, 0.3262, 0.9654], ["O", 0.8182, 0.3627, 0.9082], ["N", 0.9981, 0.7475, 0.696], ["Ge", 0.9964, 0.4155, 0.7659], ["Ta", 0.5527, 0.1871, 0.8151], ["O", 0.0181, 0.9943, 0.63], ["O", 0.8526, 0.298, 0.7417], ["O", 0.5598, 0.804, 0.8232], ["O", 0.9865, 0.4921, 0.628], ["Ta", 0.5587, 0.4052, 0.7117], ["O", 0.7672, 0.5657, 0.8232], ["Ta", 0.3748, 0.8993, 0.766], ["Ta", 0.134, 0.4977, 0.6569], ["Ta", 0.8663, 0.0357, 0.9437], ["O", 0.4583, 0.9979, 0.9649], ["N", 0.649, 0.3417, 0.9599], ["Ta", 0.4091, 0.6498, 0.6955], ["O", 0.6394, 0.4737, 0.8919], ["O", 0.1108, 0.7143, 0.8506], ["O", 0.3205, 0.1683, 0.9687], ["Ge", 0.1896, 0.826, 0.704], ["O", 0.7928, 0.8315, 0.6777], ["N", 0.6556, 0.9661, 0.8773], ["N", 0.9413, 0.4329, 0.6811], ["N", 0.0105, 0.482, 0.961], ["Ge", 0.6164, 0.9732, 0.8388], ["N", 0.3305, 0.8208, 0.9013], ["O", 0.2987, 0.4611, 0.9184], ["O", 0.6461, 0.3402, 0.7862], ["O", 0.2074, 0.549, 0.8333], ["O", 0.8222, 0.1707, 0.9657], ["Ge", 0.3251, 0.4874, 0.7519], ["O", 0.772, 0.0244, 0.7578], ["Ge", 0.9468, 0.8895, 0.7], ["O", 0.4086, 0.3971, 0.7366], ["O", 0.5847, 0.2479, 0.7262], ["Ge", 0.4647, 0.1449, 0.6614], ["Ge", 0.88, 0.5523, 0.6992], ["O", 0.168, 0.8646, 0.9633], ["Ta", 0.6302, 0.3303, 0.92], ["N", 0.2984, 0.6632, 0.6336], ["Ge", 0.3374, 0.361, 0.9443], ["Ta", 0.9909, 0.3966, 0.9255], ["Ta", 0.63, 0.5272, 0.8532], ["Ge", 0.168, 0.0072, 0.6509], ["O", 0.486, 0.4956, 0.9642], ["N", 0.3032, 0.9628, 0.6755], ["N", 0.8194, 0.1693, 0.6347], ["Ta", 0.6911, 0.1471, 0.7229], ["O", 0.77, 0.5134, 0.7319], ["O", 0.3993, 0.2682, 0.9222], ["N", 0.6391, 0.1641, 0.6774], ["O", 0.3432, 0.7399, 0.7885], ["O", 0.244, 0.4675, 0.6859], ["O", 0.168, 0.8403, 0.6298], ["Ge", 0.794, 0.3132, 0.6553], ["Ta", 0.9877, 0.8315, 0.9337], ["O", 0.6727, 0.333, 0.6306], ["O", 0.1775, 0.9888, 0.9171], ["Ge", 0.4886, 0.985, 0.8854], ["O", 0.1498, 0.3612, 0.6316], ["N", 0.5143, 0.1224, 0.911], ["Ta", 0.346, 0.0548, 0.9386], ["N", 0.7082, 0.1221, 0.8132], ["N", 0.718, 0.4992, 0.6778], ["O", 0.8595, 0.6949, 0.9633], ["O", 0.4004, 0.0597, 0.7892], ["Ge", 0.8362, 0.8905, 0.7654], ["O", 0.7184, 0.7287, 0.8631], ["Ge", 0.7018, 0.8313, 0.8903], ["O", 0.5308, 0.9815, 0.7394], ["O", 0.6879, 0.8794, 0.964], ["N", 0.5391, 0.5866, 0.6915], ["Ge", 0.1393, 0.7231, 0.8879]]}, "structure_after_r2scan": {"lattice_angstrom": [[9.228, 5.328, 0.0], [-9.228, 5.328, 0.0], [0.0, 0.0, 46.024]], "sites_fractional": [["Si", 0.9956, 0.4985, 0.5932], ["Si", 0.1635, 0.8319, 0.5937], ["Si", 0.0011, 0.9983, 0.5957], ["Si", 0.1628, 0.3346, 0.5961], ["Si", 0.3272, 0.6631, 0.596], ["Si", 0.3319, 0.1645, 0.5965], ["Si", 0.5034, 0.5039, 0.5968], ["Si", 0.6655, 0.8345, 0.5957], ["Si", 0.4973, 0.9984, 0.5955], ["Si", 0.6664, 0.3339, 0.5951], ["Si", 0.8319, 0.6674, 0.5948], ["Si", 0.8308, 0.167, 0.5965], ["C", 0.1638, 0.6655, 0.5811], ["C", 0.332, 0.9993, 0.5813], ["C", 0.1663, 0.1685, 0.583], ["C", 0.3329, 0.4992, 0.5832], ["C", 0.4967, 0.8308, 0.5825], ["C", 0.4988, 0.3337, 0.5832], ["C", 0.6662, 0.6691, 0.5817], ["C", 0.8338, 0.001, 0.583], ["C", 0.6646, 0.1659, 0.582], ["C", 0.8305, 0.5003, 0.5812], ["C", 0.9983, 0.8324, 0.5812], ["C", 0.9969, 0.3313, 0.5814], ["Si", 0.1664, 0.6666, 0.5403], ["Si", 0.3335, 0.0001, 0.5406], ["Si", 0.1668, 0.1673, 0.5413], ["Si", 0.3335, 0.4999, 0.5413], ["Si", 0.4991, 0.8324, 0.541], ["Si", 0.4995, 0.3332, 0.5413], ["Si", 0.6664, 0.6673, 0.5408], ["Si", 0.8336, 0.0004, 0.5412], ["Si", 0.6662, 0.1663, 0.5409], ["Si", 0.8326, 0.5, 0.5404], ["Si", 0.9995, 0.833, 0.5404], ["Si", 0.9991, 0.3321, 0.5406], ["C", 0.1667, 0.5, 0.5272], ["C", 0.3333, 0.8333, 0.5272], ["C", 0.1667, 1.0, 0.5272], ["C", 0.3333, 0.3333, 0.5272], ["C", 0.5, 0.6667, 0.5272], ["C", 0.5, 0.1667, 0.5272], ["C", 0.6667, 0.5, 0.5272], ["C", 0.8333, 0.8333, 0.5272], ["C", 0.6667, 1.0, 0.5272], ["C", 0.8333, 0.3333, 0.5272], ["C", 0.0, 0.6667, 0.5272], ["C", 0.0, 0.1667, 0.5272], ["Si", 0.1667, 0.5, 0.486], ["Si", 0.3333, 0.8333, 0.486], ["Si", 0.1667, 1.0, 0.486], ["Si", 0.3333, 0.3333, 0.486], ["Si", 0.5, 0.6667, 0.486], ["Si", 0.5, 0.1667, 0.486], ["Si", 0.6667, 0.5, 0.486], ["Si", 0.8333, 0.8333, 0.486], ["Si", 0.6667, 1.0, 0.486], ["Si", 0.8333, 0.3333, 0.486], ["Si", 0.0, 0.6667, 0.486], ["Si", 0.0, 0.1667, 0.486], ["C", 0.1667, 0.6667, 0.4723], ["C", 0.3333, 0.0, 0.4723], ["C", 0.1667, 0.1667, 0.4723], ["C", 0.3333, 0.5, 0.4723], ["C", 0.5, 0.8333, 0.4723], ["C", 0.5, 0.3333, 0.4723], ["C", 0.6667, 0.6667, 0.4723], ["C", 0.8333, 0.0, 0.4723], ["C", 0.6667, 0.1667, 0.4723], ["C", 0.8333, 0.5, 0.4723], ["C", 0.0, 0.8333, 0.4723], ["C", 0.0, 0.3333, 0.4723], ["Si", 0.1667, 0.6667, 0.4313], ["Si", 0.3333, 0.0, 0.4313], ["Si", 0.1667, 0.1667, 0.4313], ["Si", 0.3333, 0.5, 0.4313], ["Si", 0.5, 0.8333, 0.4313], ["Si", 0.5, 0.3333, 0.4313], ["Si", 0.6667, 0.6667, 0.4313], ["Si", 0.8333, 0.0, 0.4313], ["Si", 0.6667, 0.1667, 0.4313], ["Si", 0.8333, 0.5, 0.4313], ["Si", 0.0, 0.8333, 0.4313], ["Si", 0.0, 0.3333, 0.4313], ["C", 1.0, 0.5, 0.4178], ["C", 0.1667, 0.8333, 0.4178], ["C", 0.0, 0.0, 0.4178], ["C", 0.1667, 0.3333, 0.4178], ["C", 0.3333, 0.6667, 0.4178], ["C", 0.3333, 0.1667, 0.4178], ["C", 0.5, 0.5, 0.4178], ["C", 0.6667, 0.8333, 0.4178], ["C", 0.5, 1.0, 0.4178], ["C", 0.6667, 0.3333, 0.4178], ["C", 0.8333, 0.6667, 0.4178], ["C", 0.8333, 0.1667, 0.4178], ["Si", 1.0, 0.5, 0.3766], ["Si", 0.1667, 0.8333, 0.3766], ["Si", 0.0, 0.0, 0.3766], ["Si", 0.1667, 0.3333, 0.3766], ["Si", 0.3333, 0.6667, 0.3766], ["Si", 0.3333, 0.1667, 0.3766], ["Si", 0.5, 0.5, 0.3766], ["Si", 0.6667, 0.8333, 0.3766], ["Si", 0.5, 1.0, 0.3766], ["Si", 0.6667, 0.3333, 0.3766], ["Si", 0.8333, 0.6667, 0.3766], ["Si", 0.8333, 0.1667, 0.3766], ["C", 0.1667, 0.6667, 0.3629], ["C", 0.3333, 0.0, 0.3629], ["C", 0.1667, 0.1667, 0.3629], ["C", 0.3333, 0.5, 0.3629], ["C", 0.5, 0.8333, 0.3629], ["C", 0.5, 0.3333, 0.3629], ["C", 0.6667, 0.6667, 0.3629], ["C", 0.8333, 0.0, 0.3629], ["C", 0.6667, 0.1667, 0.3629], ["C", 0.8333, 0.5, 0.3629], ["C", 0.0, 0.8333, 0.3629], ["C", 0.0, 0.3333, 0.3629], ["H", 0.1667, 0.6667, 0.3397], ["H", 0.3333, 0.0, 0.3397], ["H", 0.1667, 0.1667, 0.3397], ["H", 0.3333, 0.5, 0.3397], ["H", 0.5, 0.8333, 0.3397], ["H", 0.5, 0.3333, 0.3397], ["H", 0.6667, 0.6667, 0.3397], ["H", 0.8333, 0.0, 0.3397], ["H", 0.6667, 0.1667, 0.3397], ["H", 0.8333, 0.5, 0.3397], ["H", 0.0, 0.8333, 0.3397], ["H", 0.0, 0.3333, 0.3397], ["Si", 0.0008, 0.4973, 0.9984], ["Si", 0.1664, 0.8359, 0.9999], ["Si", 0.0014, 0.9985, 0.0012], ["Si", 0.167, 0.3313, 0.0008], ["Si", 0.334, 0.666, 0.999], ["Si", 0.3305, 0.1663, 0.0043], ["Si", 0.4987, 0.4983, 1.0], ["Si", 0.6697, 0.8407, 0.9988], ["Si", 0.4935, 0.9975, 0.0001], ["Si", 0.6638, 0.3318, 0.9975], ["Si", 0.8378, 0.6674, 0.9987], ["Si", 0.835, 0.1693, 0.0001], ["C", 0.1678, 0.6679, 0.012], ["C", 0.331, 0.9996, 0.0151], ["C", 0.1647, 0.1663, 0.0154], ["C", 0.3332, 0.5006, 0.0135], ["C", 0.4993, 0.8328, 0.0127], ["C", 0.5007, 0.334, 0.0141], ["C", 0.6679, 0.6685, 0.0112], ["C", 0.835, 0.0025, 0.0141], ["C", 0.6648, 0.1652, 0.0122], ["C", 0.8324, 0.4981, 0.0121], ["C", 0.0002, 0.8319, 0.0143], ["C", 0.0013, 0.333, 0.0139], ["Si", 0.1667, 0.6668, 0.0539], ["Si", 0.3326, 0.9994, 0.0554], ["Si", 0.1655, 0.1665, 0.0556], ["Si", 0.3332, 0.5004, 0.0545], ["Si", 0.4999, 0.833, 0.0542], ["Si", 0.5011, 0.334, 0.0548], ["Si", 0.6671, 0.6671, 0.0537], ["Si", 0.8336, 0.0006, 0.0547], ["Si", 0.6663, 0.1666, 0.0539], ["Si", 0.8329, 0.4993, 0.0537], ["Si", 0.0, 0.8328, 0.0548], ["Si", 0.0002, 0.3331, 0.0546], ["C", 0.1667, 0.5, 0.0683], ["C", 0.3333, 0.8333, 0.0683], ["C", 0.1667, 1.0, 0.0683], ["C", 0.3333, 0.3333, 0.0683], ["C", 0.5, 0.6667, 0.0683], ["C", 0.5, 0.1667, 0.0683], ["C", 0.6667, 0.5, 0.0683], ["C", 0.8333, 0.8333, 0.0683], ["C", 0.6667, 1.0, 0.0683], ["C", 0.8333, 0.3333, 0.0683], ["C", 0.0, 0.6667, 0.0683], ["C", 0.0, 0.1667, 0.0683], ["Si", 0.1667, 0.5, 0.1094], ["Si", 0.3333, 0.8333, 0.1094], ["Si", 0.1667, 1.0, 0.1094], ["Si", 0.3333, 0.3333, 0.1094], ["Si", 0.5, 0.6667, 0.1094], ["Si", 0.5, 0.1667, 0.1094], ["Si", 0.6667, 0.5, 0.1094], ["Si", 0.8333, 0.8333, 0.1094], ["Si", 0.6667, 1.0, 0.1094], ["Si", 0.8333, 0.3333, 0.1094], ["Si", 0.0, 0.6667, 0.1094], ["Si", 0.0, 0.1667, 0.1094], ["C", 0.1667, 0.6667, 0.1231], ["C", 0.3333, 0.0, 0.1231], ["C", 0.1667, 0.1667, 0.1231], ["C", 0.3333, 0.5, 0.1231], ["C", 0.5, 0.8333, 0.1231], ["C", 0.5, 0.3333, 0.1231], ["C", 0.6667, 0.6667, 0.1231], ["C", 0.8333, 0.0, 0.1231], ["C", 0.6667, 0.1667, 0.1231], ["C", 0.8333, 0.5, 0.1231], ["C", 0.0, 0.8333, 0.1231], ["C", 0.0, 0.3333, 0.1231], ["Si", 0.1667, 0.6667, 0.1641], ["Si", 0.3333, 0.0, 0.1641], ["Si", 0.1667, 0.1667, 0.1641], ["Si", 0.3333, 0.5, 0.1641], ["Si", 0.5, 0.8333, 0.1641], ["Si", 0.5, 0.3333, 0.1641], ["Si", 0.6667, 0.6667, 0.1641], ["Si", 0.8333, 0.0, 0.1641], ["Si", 0.6667, 0.1667, 0.1641], ["Si", 0.8333, 0.5, 0.1641], ["Si", 0.0, 0.8333, 0.1641], ["Si", 0.0, 0.3333, 0.1641], ["C", 1.0, 0.5, 0.1777], ["C", 0.1667, 0.8333, 0.1777], ["C", 0.0, 0.0, 0.1777], ["C", 0.1667, 0.3333, 0.1777], ["C", 0.3333, 0.6667, 0.1777], ["C", 0.3333, 0.1667, 0.1777], ["C", 0.5, 0.5, 0.1777], ["C", 0.6667, 0.8333, 0.1777], ["C", 0.5, 1.0, 0.1777], ["C", 0.6667, 0.3333, 0.1777], ["C", 0.8333, 0.6667, 0.1777], ["C", 0.8333, 0.1667, 0.1777], ["Si", 1.0, 0.5, 0.2188], ["Si", 0.1667, 0.8333, 0.2188], ["Si", 0.0, 0.0, 0.2188], ["Si", 0.1667, 0.3333, 0.2188], ["Si", 0.3333, 0.6667, 0.2188], ["Si", 0.3333, 0.1667, 0.2188], ["Si", 0.5, 0.5, 0.2188], ["Si", 0.6667, 0.8333, 0.2188], ["Si", 0.5, 1.0, 0.2188], ["Si", 0.6667, 0.3333, 0.2188], ["Si", 0.8333, 0.6667, 0.2188], ["Si", 0.8333, 0.1667, 0.2188], ["C", 0.1667, 0.6667, 0.2325], ["C", 0.3333, 0.0, 0.2325], ["C", 0.1667, 0.1667, 0.2325], ["C", 0.3333, 0.5, 0.2325], ["C", 0.5, 0.8333, 0.2325], ["C", 0.5, 0.3333, 0.2325], ["C", 0.6667, 0.6667, 0.2325], ["C", 0.8333, 0.0, 0.2325], ["C", 0.6667, 0.1667, 0.2325], ["C", 0.8333, 0.5, 0.2325], ["C", 0.0, 0.8333, 0.2325], ["C", 0.0, 0.3333, 0.2325], ["H", 0.1667, 0.6667, 0.2558], ["H", 0.3333, 0.0, 0.2558], ["H", 0.1667, 0.1667, 0.2558], ["H", 0.3333, 0.5, 0.2558], ["H", 0.5, 0.8333, 0.2558], ["H", 0.5, 0.3333, 0.2558], ["H", 0.6667, 0.6667, 0.2558], ["H", 0.8333, 0.0, 0.2558], ["H", 0.6667, 0.1667, 0.2558], ["H", 0.8333, 0.5, 0.2558], ["H", 0.0, 0.8333, 0.2558], ["H", 0.0, 0.3333, 0.2558], ["N", 0.4921, 0.9891, 0.6337], ["Ta", 0.3463, 0.6199, 0.923], ["O", 0.6675, 0.8459, 0.6318], ["Ta", 0.6765, 0.9956, 0.6593], ["O", 0.9216, 0.8975, 0.7376], ["Ge", 0.3248, 0.8292, 0.6504], ["O", 0.9777, 0.1765, 0.9182], ["O", 0.7653, 0.0575, 0.6965], ["N", 0.9887, 0.6765, 0.906], ["O", 0.3673, 0.47, 0.7881], ["O", 0.5578, 0.2857, 0.8398], ["O", 0.0887, 0.0257, 0.6857], ["Ta", 0.7823, 0.4969, 0.7807], ["O", 0.4925, 0.8357, 0.6785], ["N", 0.3256, 0.1466, 0.6339], ["N", 0.7085, 0.6185, 0.7683], ["Ta", 0.385, 0.569, 0.8224], ["Ta", 0.6838, 0.6326, 0.6604], ["N", 0.8512, 0.86, 0.9148], ["N", 0.2314, 0.8162, 0.7419], ["O", 0.3403, 0.6611, 0.9624], ["O", 0.4605, 0.4776, 0.8442], ["N", 0.0033, 0.9939, 0.9639], ["O", 0.1343, 0.4283, 0.7465], ["O", 0.4263, 0.262, 0.6826], ["O", 0.2194, 0.6889, 0.6831], ["O", 0.1321, 0.5129, 0.9051], ["O", 0.8813, 0.9152, 0.7986], ["Ge", 0.109, 0.5768, 0.8194], ["O", 0.5369, 0.6921, 0.9122], ["O", 0.5278, 0.5247, 0.632], ["N", 0.9702, 0.4818, 0.7929], ["O", 0.4006, 0.6638, 0.7402], ["O", 0.991, 0.2086, 0.7862], ["Ge", 0.8269, 0.0447, 0.7911], ["O", 0.8242, 0.6671, 0.6303], ["N", 0.4782, 0.9924, 0.8478], ["O", 0.1777, 0.323, 0.9647], ["O", 0.8194, 0.3246, 0.9115], ["N", 0.0017, 0.7394, 0.6962], ["Ge", 0.9812, 0.3503, 0.7691], ["Ta", 0.5541, 0.1397, 0.8169], ["O", 0.0138, 0.99, 0.6309], ["O", 0.8285, 0.2404, 0.7471], ["O", 0.5399, 0.7609, 0.8224], ["O", 0.9852, 0.4861, 0.6287], ["Ta", 0.5281, 0.3956, 0.7095], ["O", 0.7825, 0.5398, 0.8223], ["Ta", 0.3799, 0.8467, 0.7652], ["Ta", 0.1333, 0.4892, 0.6564], ["Ta", 0.8681, 0.0111, 0.9427], ["O", 0.4539, 0.9851, 0.9656], ["N", 0.6454, 0.3195, 0.9603], ["Ta", 0.3999, 0.6503, 0.6977], ["O", 0.6627, 0.4475, 0.8911], ["O", 0.0936, 0.6672, 0.8488], ["O", 0.3149, 0.1655, 0.9683], ["Ge", 0.192, 0.8216, 0.7048], ["O", 0.7893, 0.8215, 0.6786], ["N", 0.6481, 0.9254, 0.878], ["N", 0.9355, 0.4211, 0.6814], ["N", 0.0064, 0.4774, 0.9622], ["Ge", 0.612, 0.9323, 0.84], ["N", 0.3265, 0.769, 0.8971], ["O", 0.3039, 0.4281, 0.9172], ["O", 0.6448, 0.302, 0.7857], ["O", 0.1939, 0.487, 0.8362], ["O", 0.8505, 0.1754, 0.964], ["Ge", 0.3113, 0.476, 0.7534], ["O", 0.7027, 0.9177, 0.7638], ["Ge", 0.9409, 0.8722, 0.7013], ["O", 0.3783, 0.382, 0.7348], ["O", 0.604, 0.2832, 0.7259], ["Ge", 0.4586, 0.1365, 0.6594], ["Ge", 0.8892, 0.5419, 0.7029], ["O", 0.17, 0.8568, 0.9638], ["Ta", 0.6328, 0.2994, 0.9209], ["N", 0.2954, 0.6563, 0.6338], ["Ge", 0.3372, 0.3354, 0.9459], ["Ta", 0.983, 0.3536, 0.9323], ["Ta", 0.6483, 0.4957, 0.8533], ["Ge", 0.1613, 0.0041, 0.6521], ["O", 0.4825, 0.4814, 0.9644], ["N", 0.2982, 0.9585, 0.676], ["N", 0.8136, 0.1644, 0.6346], ["Ta", 0.6755, 0.1464, 0.7205], ["O", 0.8692, 0.5122, 0.7406], ["O", 0.4092, 0.2497, 0.9224], ["N", 0.6308, 0.1649, 0.6765], ["O", 0.2876, 0.6885, 0.7959], ["O", 0.235, 0.4665, 0.6885], ["O", 0.1655, 0.8344, 0.6301], ["Ge", 0.7927, 0.3091, 0.6545], ["Ta", 0.9914, 0.8058, 0.9332], ["O", 0.6697, 0.3348, 0.6313], ["O", 0.182, 0.9629, 0.9164], ["Ge", 0.482, 0.947, 0.887], ["O", 0.1503, 0.3548, 0.6319], ["N", 0.509, 0.0873, 0.9117], ["Ta", 0.3445, 0.0421, 0.9398], ["N", 0.7134, 0.0822, 0.8146], ["N", 0.7188, 0.5114, 0.6866], ["O", 0.8634, 0.68, 0.9635], ["O", 0.4138, 0.0057, 0.7889], ["Ge", 0.7922, 0.8097, 0.7664], ["O", 0.7101, 0.6932, 0.8625], ["Ge", 0.6987, 0.7938, 0.8916], ["O", 0.525, 0.9821, 0.736], ["O", 0.6865, 0.8764, 0.9639], ["N", 0.5233, 0.5807, 0.6906], ["Ge", 0.1295, 0.6694, 0.8884]]}, "definitions": "The barrier for holes is the channel's valence edge less the insulator's, and that for electrons is the insulator's conduction edge less the channel's. By our own rule, the glass's valence edge passes over one filled level for every 20 anions, which in oxides usually puts it 0.2 to 0.7 eV under the highest, and with nitrogen can put it further. Its conduction edge passes over up to as many empty levels that are spread over fewer than ten atoms.", "run_times": ["r²SCAN and HSE06 on the channel's crystal (8 atoms): 8 s on 16 vCPUs (Intel Xeon).", "melt, quench and vibrations of the glass with PET-MAD, 6 runs (107 atoms): 2,219 to 2,381 s each on 4 vCPUs (AMD EPYC).", "r²SCAN relaxation of the glass in the DFT code, 6 runs (107 atoms): 186 to 744 s each on 16 vCPUs (AMD EPYC, Intel Xeon).", "levels of the glass in the DFT code, once with HSE06 and twice with dielectric-dependent PBE0, 6 runs (107 atoms): 331 to 685 s each on 16 vCPUs (AMD EPYC, Intel Xeon).", "melt and quench of the insulator on the channel with PET-MAD, 10 runs (279 atoms): 1,032 to 4,275 s each on 16 vCPUs (AMD EPYC, Intel Xeon).", "r²SCAN relaxation of the stack in the DFT code, 10 runs (375 atoms): 176 to 463 s each on 16 vCPUs (AMD EPYC, Intel Xeon)."]}